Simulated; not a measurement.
{"title": "β-hydride elimination, on α-cristobalite SiO₂(101) with 4.9 single silanols per nm²: first Ti(C₅Me₅)(OMe)₃ binds at O–H and loses OMe as MeOH; and in this step the grafted group's OMe gives a hydrogen to the central atom and leaves", "sort": "β-hydride elimination", "process": "Steps of this sort occur in a precursor's thermal decomposition, as in chemical vapour deposition. These molecules and this surface are one of many combinations that were calculated for comparison, and need not be a working process.", "equation": "O–Ti(C₅Me₅)(OMe)₂* → O–TiH(C₅Me₅)(OMe)* + H₂C=O", "notation": "A star marks what is bound to the surface. The atoms before a grafted atom count the surface's hydrogens that its ligands have taken, and it may be bonded to more. C₅Me₅ is pentamethylcyclopentadienyl and OMe is methoxo.", "surface": "α-cristobalite SiO₂(101) with 4.9 single silanols per nm², carrying the product of O–H* + Ti(C₅Me₅)(OMe)₃ → O–Ti(C₅Me₅)(OMe)₂* + MeOH. Its Ti atom is bonded to one O of the face's own", "molecules": ["Ti(C₅Me₅)(OMe)₃, trimethoxo(pentamethylcyclopentadienyl)titanium"], "series": [{"series": "on α-cristobalite SiO₂(101) with 4.9 single silanols per nm²: first a precursor of Ti binds at O–H and loses OMe as MeOH; and in this step the grafted group's OMe gives a hydrogen to the central atom and leaves", "what_changes": "the rest of the precursor", "here": "Ti(C₅Me₅)(OMe)₃"}], "method": {"slab": "The slab was cut from the bulk crystal, with two sheets of tetrahedra. Its lowest layers are held at the bulk's places, and their cut bonds are capped with H. Its top was annealed with the learned potential PET-MAD-S 1.6, and r²SCAN+rVV10 then chose among several forms. The cell has r²SCAN+rVV10's own lattice constants. For this record DFT relaxed all but the 40 held atoms of the slab's 147 (TiSi₃₂C₁₂H₃₆O₆₆), in a periodic cell of 12.86 by 12.86 Å at 99° (1.63 nm²) that is 27.5 Å high. Any DFT that went into making the slab beforehand, as for its lattice constants, was done in our DFT code, another plane-wave PAW code.", "dft": "Plane-wave PAW DFT in VASP 6.6.1, with a cutoff of 500 eV, the Γ point alone, Gaussian smearing of 0.01 eV and a dipole correction. Each gas is one molecule in a box, at the same cutoff. The PAW datasets are VASP's C_GW_new, H_GW, O_GW_new, Si and Ti_sv_GW, whose projectors are applied in real space on slabs. Structures were converged on r²SCAN+rVV10's own forces, to 0.03 eV/Å unless a doubt says otherwise, by our optimiser, in which a learned potential only chooses the next point, or for some of this step's minima by a preconditioned L-BFGS on DFT's forces alone. Each energy is then a single point from a fresh start, with its total moment held at a whole number. Where a closed shell on a slab had orbitals that polarise easily, or a narrow gap, a start with opposed moments was tried too, and a triplet if that won, if the gap was narrow or, in r²SCAN+rVV10, if one atom had filled and empty levels close together. A molecule with a small gap was tried at other total moments. Other methods began from r²SCAN+rVV10's moments, and on a slab kept an open shell's total. The lowest state is given, and that search can miss a lower one. The values in HSE06-D3(BJ), rev-vdW-DF2 and RPBE are such single points on r²SCAN+rVV10's structures, and not those methods' own minima or saddles. RPBE has no dispersion term, so can put a state that dispersion binds, as it does a large adsorbed molecule, far too high. Short launches in RPBE start each run, seed its spins, and print the charges of r²SCAN+rVV10's orbitals, which they then hold still. Their energies and forces, of which VASP can warn, aren't used.", "search": "Paths were searched with the potential PET-MAD (PET-MAD-S 1.6, learned from r²SCAN without spin), with D3(BJ) added. From 2 choices of reacting atoms it relaxed 326 poses with the bonds half made, tried to climb from 50 of them to saddles, and drove the bonds from 30 other starts, and found 30 paths, repeats included. A second learned potential made 94 further searches for saddles. 2 of the lowest paths were then tried in DFT. The record gives one that runs downhill from the gas if there is one, and otherwise the lowest, preferring those without side reactions. Each saddle has a negative curvature in DFT, and was followed down on both sides. A lower path, or another reaction altogether, may exist.", "zero_point_terms": "They are harmonic, from the vibrations of 6 atoms at and around the reacting bonds, with all the others held. Each is for r²SCAN+rVV10's own states, and needn't suit a method whose value is between others. DFT's are from central differences of 0.03 Å, which soften the turning of an X–H, so that a free H₂'s or HF's reads up to about 200i cm⁻¹. "}, "known_errors": ["This sort of step hasn't been checked against measurements. Where 17 of our saddles' energies from the gas were set against experiments, mostly for small molecules on silicon and metals, r²SCAN+rVV10 was off by 0.38 eV on average (70% of their mean size), and too low in 16. On the same structures the error was 0.30 eV (55%) in rev-vdW-DF2, 0.28 eV (51%) in RPBE. These checks, and any counts of repeated searches, are from calculations in our DFT code, another code. On our DFT code's structures for 81 cases, VASP's barriers and energies differed from that code's by a mean 0.016 eV in r²SCAN+rVV10 (1.4% of their mean size), by 0.009 eV or less in HSE06-D3(BJ) and RPBE (under 1%), and by 0.031 eV in rev-vdW-DF2 (3%). In the 38 quickest of 64 cases that were repeated whole, r²SCAN+rVV10's values differed by a median 0.013 eV (1%). But three of those searches ended with another path or site, and had values up to fourfold, or 1.5 eV, apart.", "In 97 random steps of this kind, searched with one potential, a second search with twice the tries found a path more than 0.1 eV lower, or one with no barrier, in 16, where barriers averaged 0.9 eV. Three slower ones hadn't ended, and neither search can find a mechanism that wasn't among its routes.", "In our DFT code, a finer k-mesh moved barriers and reaction energies by under 0.01 eV on average (under 1%), and by 0.17 eV at most.", "Energies are electronic ones, extrapolated to no smearing, with no zero-point, thermal or entropy terms and no spin–orbit coupling. They hold for this slab and coverage, and the slab's size wasn't varied for this case."], "doubts": ["Some of these results are doubtful; see the notes after them."], "reacting_bonds": {"site_and_mechanism": "from a CH₃ bonded to one O", "bonds_to_form": ["Ti112–H141"], "bonds_to_break": ["C138–H141"], "bonds_free_to_break_or_stay": ["Ti112–O139"]}, "outcome": "One saddle was found on the path. The path's largest rise is from the surface before the step to the products apart.", "values": [{"quantity": "barrier", "definition": "The energy of the saddle less that of the surface before the step.", "eV": {"r²SCAN+rVV10": 2.6, "HSE06-D3(BJ)": 2.49, "rev-vdW-DF2": 2.44, "RPBE": 2.21}, "agreement": "The slab's 3 methods with dispersion span 0.16 eV, or 6% of r²SCAN+rVV10's value.", "zero_point_term_to_add_eV": {"r²SCAN+rVV10": -0.18}}, {"quantity": "reverse barrier", "definition": "The energy of the saddle less that of the path's end.", "eV": {"r²SCAN+rVV10": 0.12, "HSE06-D3(BJ)": 0.1, "rev-vdW-DF2": 0.1, "RPBE": 0.04}, "agreement": "The slab's 3 methods with dispersion span 0.02 eV, or 17% of r²SCAN+rVV10's value.", "zero_point_term_to_add_eV": {"r²SCAN+rVV10": -0.02}}, {"quantity": "largest rise", "definition": "Each method's own largest rise from one state to a later one, between the reactants and the products, among the states that it calculated. In r²SCAN+rVV10 it's from the surface before the step to the products apart.", "eV": {"r²SCAN+rVV10": 2.9, "HSE06-D3(BJ)": 2.77, "rev-vdW-DF2": 2.7, "RPBE": 2.21}, "agreement": "The slab's 3 methods with dispersion span 0.20 eV, or 7% of r²SCAN+rVV10's value.", "zero_point_term_to_add_eV": {"r²SCAN+rVV10": -0.23}}, {"quantity": "reaction energy", "definition": "The energy of the products apart less that of the surface before the step. It's negative where the step releases energy. The surface after was relaxed from this path's end, and may not be in its lowest form.", "eV": {"r²SCAN+rVV10": 2.9, "HSE06-D3(BJ)": 2.77, "rev-vdW-DF2": 2.7, "RPBE": 2.12}, "agreement": "The slab's 3 methods with dispersion agree on the sign, and span 0.20 eV, or 7% of r²SCAN+rVV10's value. RPBE, without dispersion, has the same sign as r²SCAN+rVV10.", "zero_point_term_to_add_eV": {"r²SCAN+rVV10": -0.23}}, {"quantity": "reaction energy to the lowest product found", "definition": "The same equation's energy, to the lowest product of a separate search over sites and conformers, which a learned potential proposed and DFT relaxed. No path to that product was calculated. This case's series take this value. Its route or site, before it relaxed: from a CH₃ bonded to one O. In it Ti112 is bonded to H146, O98, O139, C119, C121, C117, C115 and C114; H146 is bonded to Ti112.", "eV": {"r²SCAN+rVV10": 2.81, "HSE06-D3(BJ)": 2.63, "rev-vdW-DF2": 2.57, "RPBE": 1.9}, "agreement": "The slab's 3 methods with dispersion agree on the sign, and span 0.24 eV, or 9% of r²SCAN+rVV10's value. RPBE, without dispersion, has the same sign as r²SCAN+rVV10."}, {"quantity": "reaction energy before anything leaves", "definition": "The energy of the path's end less that of the surface before the step.", "eV": {"r²SCAN+rVV10": 2.48, "HSE06-D3(BJ)": 2.39, "rev-vdW-DF2": 2.34, "RPBE": 2.18}, "agreement": "The slab's 3 methods with dispersion agree on the sign, and span 0.14 eV, or 6% of r²SCAN+rVV10's value. RPBE, without dispersion, has the same sign as r²SCAN+rVV10.", "zero_point_term_to_add_eV": {"r²SCAN+rVV10": -0.16}}, {"quantity": "desorption energy of what leaves", "definition": "The energy of the products apart less that of the path's end. It includes the surface's relaxation afterwards, and no barrier to it was searched for.", "eV": {"r²SCAN+rVV10": 0.42, "HSE06-D3(BJ)": 0.38, "rev-vdW-DF2": 0.35, "RPBE": -0.06}, "agreement": "The slab's 3 methods with dispersion agree on the sign, and span 0.07 eV, or 17% of r²SCAN+rVV10's value. RPBE, without dispersion, has the opposite sign to r²SCAN+rVV10.", "zero_point_term_to_add_eV": {"r²SCAN+rVV10": -0.07}}], "rate_constants": {"about": "log₁₀ of rates in s⁻¹ over one saddle at one site, by harmonic transition-state theory. Each takes its method's energies, and r²SCAN+rVV10's quantum vibrations of the atoms that the zero-point terms cover, with those under 50 cm⁻¹ raised to that. The spread is that of the methods with dispersion. It isn't the whole error, since tunnelling, other paths, anharmonic motion and the other atoms' entropy are left out. None is given where a barrier is too low for the theory, or from a molecule that the method binds by under 3kT. They haven't been checked against measurements, and aren't rates of growth or etching.", "tables": [{"of": "From the surface before the step over the saddle. The products lie above this saddle, so the whole step can be far slower.", "rates": [{"celsius": 100, "log10_per_second": {"r²SCAN+rVV10": -19.5, "HSE06-D3(BJ)": -18.0, "rev-vdW-DF2": -17.5, "RPBE": -14.3}, "spread_in_decades": 2.0}, {"celsius": 200, "log10_per_second": {"r²SCAN+rVV10": -12.5, "HSE06-D3(BJ)": -11.3, "rev-vdW-DF2": -10.9, "RPBE": -8.4}, "spread_in_decades": 1.6}, {"celsius": 300, "log10_per_second": {"r²SCAN+rVV10": -7.9, "HSE06-D3(BJ)": -7.0, "rev-vdW-DF2": -6.6, "RPBE": -4.5}, "spread_in_decades": 1.3}, {"celsius": 400, "log10_per_second": {"r²SCAN+rVV10": -4.7, "HSE06-D3(BJ)": -3.9, "rev-vdW-DF2": -3.5, "RPBE": -1.8}, "spread_in_decades": 1.2}]}, {"of": "Backwards from the path's end over the saddle. The molecule can desorb instead, so this doesn't rank gases by how readily they react.", "rates": [{"celsius": 100, "log10_per_second": {"r²SCAN+rVV10": 11.4, "HSE06-D3(BJ)": 11.6, "rev-vdW-DF2": 11.6, "RPBE": null}, "spread_in_decades": 0.2}, {"celsius": 200, "log10_per_second": {"r²SCAN+rVV10": 11.7, "HSE06-D3(BJ)": 11.9, "rev-vdW-DF2": 11.9, "RPBE": null}, "spread_in_decades": 0.2}, {"celsius": 300, "log10_per_second": {"r²SCAN+rVV10": 11.9, "HSE06-D3(BJ)": 12.1, "rev-vdW-DF2": 12.1, "RPBE": null}, "spread_in_decades": 0.2}, {"celsius": 400, "log10_per_second": {"r²SCAN+rVV10": 12.1, "HSE06-D3(BJ)": 12.2, "rev-vdW-DF2": 12.2, "RPBE": null}, "spread_in_decades": 0.1}]}]}, "notes": ["Where two minima follow each other on the path, the saddle between them wasn't located. They can differ in conformation or in bonding.", "HSE06-D3(BJ)'s exact exchange is on VASP's coarser grid (PRECFOCK = Fast). "], "states": {"about": "All of these are r²SCAN+rVV10's, unless a key names another method. An atom's number is its place in the cell, and a bonded neighbour is any atom within about 1.3 times the sum of the covalent radii, which at a saddle can be a mere contact. Energies count from the surface before the step, with any arriving gas far away. An imaginary wavenumber is from DFT's curvature along a direction that the optimiser's model gave, so its size is roughly a lower limit. Stiff vibrations are the harmonic ones above 1300 cm⁻¹, of the atoms around the reacting bonds alone. A slab's gap and edges are those of the whole thin slab at its k-points, surface states and underside included, so they aren't the material's own. Where a molecule has no bound empty level, its LUMO is a state of its box. The dipole is the whole cell's, and is positive where its positive end is on top. Bader's charges are from VASP's smooth valence density, in basins that critic2 found, and in tests lay up to 0.23 e from those of our DFT code (about 6% of Si's, and 10% of H's). Bader's charges are left out where their basins were doubtful, and on a slab with covalent bonds between like atoms, where their signs can mislead. Hirshfeld's are on another scale, and are usually several times smaller. ", "in_order": [{"state": "the surface before the step", "is": "a minimum", "energy_eV": 0.0, "lengths_Å": {"Ti112–H141": 3.17, "C138–H141": 1.1, "Ti112–O139": 1.86}, "stiff_vibrations_per_cm": [1462, 1477, 1480, 2980, 3050, 3066], "bonded_neighbours_Å": {"Ti112": "O144 1.82, O98 1.84, O139 1.86, C119 2.35, C121 2.36, C117 2.37, C114 2.39, C115 2.39", "C138": "H141 1.10, H140 1.10, H142 1.10, O139 1.41", "O139": "C138 1.41, Ti112 1.86", "H141": "C138 1.10"}, "hirshfeld_charges_e": {"C138": -0.03, "O139": -0.28, "H141": 0.04}, "gap_eV": {"r²SCAN+rVV10": 3.38, "HSE06-D3(BJ)": 4.41}, "band_edges_from_the_vacuum_eV": {"r²SCAN+rVV10": {"highest_filled": -5.42, "lowest_empty": -2.03}, "HSE06-D3(BJ)": {"highest_filled": -5.93, "lowest_empty": -1.52}}, "dipole_e_Å": 0.82}, {"state": "the path's start", "is": "a minimum", "energy_eV": 0.0, "lengths_Å": {"Ti112–H141": 3.16, "C138–H141": 1.1, "Ti112–O139": 1.86}}, {"state": "intermediate 1", "is": "a minimum", "energy_eV": 0.02, "lengths_Å": {"Ti112–H141": 3.41, "C138–H141": 1.1, "Ti112–O139": 1.86}}, {"state": "the saddle", "is": "a saddle", "energy_eV": 2.6, "lengths_Å": {"Ti112–H141": 1.7, "C138–H141": 2.54, "Ti112–O139": 4.24}, "angles_deg": {"C138–H141–Ti112": 137, "O139–Ti112–H141": 29}, "stiff_vibrations_per_cm": [1519, 1723, 1777, 2897, 2980], "bonded_neighbours_Å": {"Ti112": "H141 1.70, O144 1.81, O98 1.84, C117 2.33, C119 2.35, C115 2.35, C121 2.36, C114 2.38", "C138": "H140 1.11, H142 1.11, O139 1.21", "O139": "C138 1.21", "H141": "Ti112 1.70"}, "hirshfeld_charges_e": {"C138": 0.13, "O139": -0.15, "H141": -0.2}, "gap_eV": {"r²SCAN+rVV10": 3.36, "HSE06-D3(BJ)": 4.38}, "dipole_e_Å": 0.82}, {"state": "the path's end", "is": "a minimum", "energy_eV": 2.48, "lengths_Å": {"Ti112–H141": 1.7, "C138–H141": 2.93, "Ti112–O139": 4.21}, "stiff_vibrations_per_cm": [1505, 1718, 1776, 2905, 2983], "bonded_neighbours_Å": {"Ti112": "H141 1.70, O144 1.81, O98 1.84, C117 2.33, C119 2.35, C115 2.35, C121 2.35, C114 2.37", "C138": "H140 1.11, H142 1.11, O139 1.21", "O139": "C138 1.21", "H141": "Ti112 1.70"}, "hirshfeld_charges_e": {"C138": 0.12, "O139": -0.16, "H141": -0.2}, "gap_eV": {"r²SCAN+rVV10": 3.41, "HSE06-D3(BJ)": 4.47}, "dipole_e_Å": 0.7}, {"state": "the surface after the step", "is": "a minimum", "lengths_Å": {"Ti112–H141": 1.73}, "stiff_vibrations_per_cm": [1634], "bonded_neighbours_Å": {"Ti112": "H141 1.73, O144 1.81, O98 1.84, C117 2.33, C115 2.34, C119 2.35, C121 2.35, C114 2.37", "H141": "Ti112 1.73"}, "hirshfeld_charges_e": {"H141": -0.21}, "gap_eV": {"r²SCAN+rVV10": 3.32, "HSE06-D3(BJ)": 4.38}, "band_edges_from_the_vacuum_eV": {"r²SCAN+rVV10": {"highest_filled": -5.62, "lowest_empty": -2.3}, "HSE06-D3(BJ)": {"highest_filled": -6.1, "lowest_empty": -1.73}}, "dipole_e_Å": 0.61}, {"state": "the leaving gas", "is": "a molecule of CH₂O", "stiff_vibrations_per_cm": [1524, 1814, 2857, 2910], "bonded_neighbours_Å": {"C138": "H142 1.11, H140 1.11, O139 1.20", "O139": "C138 1.20"}, "bader_charges_e": {"C138": 1.06, "O139": -1.12}, "hirshfeld_charges_e": {"C138": 0.12, "O139": -0.21}, "homo_lumo_gap_eV": {"r²SCAN+rVV10": 4.2, "HSE06-D3(BJ)": 5.66}}]}, "structures": {"about": "Positions in Å of the reacting groups and the atoms that hold them, with the vacuum along +z. The slab is periodic in its plane, so two bonded atoms may be printed a cell apart. The minima and saddles are r²SCAN+rVV10's.", "the path's start": "Ti112 1.69 11.25 15.70; C138 3.25 13.75 16.32; O139 2.19 13.05 15.71; H140 3.51 14.62 15.71; H141 4.14 13.12 16.40; H142 2.96 14.10 17.32", "the saddle": "Ti112 1.64 10.82 15.74; C138 3.97 13.99 16.23; O139 3.57 14.56 15.24; H140 4.91 13.41 16.22; H141 1.99 12.40 16.27; H142 3.41 14.03 17.19", "the path's end": "Ti112 1.62 10.91 15.73; C138 4.41 13.93 15.78; O139 3.59 14.59 15.20; H140 5.49 14.13 15.67; H141 1.88 12.52 16.21; H142 4.12 13.09 16.45"}, "notes_on_the_results": {"doubts": ["Another proposed path, which might be lower, came to nothing in DFT. The path has a hump, at which no saddle was found.", "At the saddle none of the step's own bonds is clearly forming or breaking: each is either well beyond a bond's length or little changed by the unstable mode, in which H140 moves most. So it's either a very loose saddle or that of another motion on the way, such as a group's turning. Values that rest on it are this path's, and a better path may lie lower."]}, "run_times": ["search for the lowest product with the learned potential PET-MAD and D3(BJ), 2 runs (147 to 153 atoms): 628 to 1,391 s each on 16 vCPUs (AMD EPYC).", "first guesses at the step's saddles with the learned potential PET-MAD and D3(BJ), 3 runs (147 to 153 atoms): 479 to 724 s each on 16 vCPUs (AMD EPYC).", "relaxations with a learned potential, and not DFT, 2 runs (143 to 147 atoms): 7 to 73 s each on one shared H100.", "checks of the proposed structures with the learned potential PET-MAD and D3(BJ), 2 runs (147 to 153 atoms): 109 to 119 s each on 8 vCPUs (AMD EPYC, Intel Xeon).", "r²SCAN+rVV10 relaxation in VASP, with the learned potential PET-MAD choosing the steps, 10 runs (112 to 147 atoms): 536 to 1,893 s each on 32 vCPUs (AMD EPYC, Intel Xeon).", "r²SCAN+rVV10 single point in VASP, after a rough start in RPBE, 15 runs (112 to 147 atoms): 365 to 1,789 s each on 32 vCPUs (AMD EPYC, Intel Xeon).", "r²SCAN+rVV10 relaxation of a molecule in VASP, with the learned potential PET-MAD choosing the steps, 2 runs (4 to 41 atoms): 102 to 4,929 s each on 8 vCPUs (AMD EPYC, Intel Xeon).", "r²SCAN+rVV10 single point of a molecule in VASP, after a rough start in RPBE, 3 runs (4 to 41 atoms): 115 to 1,709 s each on 8 vCPUs (AMD EPYC).", "search for the step's paths with the learned potential PET-MAD and D3(BJ), 2 runs (147 atoms): 4,068 to 6,573 s each on 16 vCPUs (AMD EPYC).", "searches for saddles and their ends with a learned potential, and not DFT, 4 runs (147 atoms): 11 to 68 s each on one shared H100.", "r²SCAN+rVV10 search for saddles and their ends in VASP, with the learned potential PET-MAD choosing the steps, 2 runs (147 atoms): 45,200 to 86,509 s each on 32 vCPUs (Intel Xeon).", "rev-vdW-DF2 single point of a molecule in VASP, after a rough start in RPBE, 2 runs (4 atoms): 82 to 96 s each on 8 vCPUs (Intel Xeon).", "RPBE single point of a molecule in VASP, after a rough start in RPBE, 2 runs (4 atoms): 36 to 56 s each on 8 vCPUs (Intel Xeon).", "HSE06-D3(BJ) single point of a molecule in VASP, after a rough start in RPBE, 2 runs (4 atoms): 29 to 34 s each on 8 vCPUs (AMD EPYC).", "rev-vdW-DF2 single point in VASP, after a rough start in RPBE, 6 runs (143 to 147 atoms): 656 to 1,238 s each on 16 vCPUs (AMD EPYC, Intel Xeon).", "RPBE single point in VASP, after a rough start in RPBE, 6 runs (143 to 147 atoms): 485 to 1,041 s each on 16 vCPUs (AMD EPYC, Intel Xeon).", "HSE06-D3(BJ) single point in VASP, after a rough start in RPBE, 6 runs (143 to 147 atoms): 1,973 to 4,654 s each on 32 vCPUs (AMD EPYC, Intel Xeon).", "r²SCAN+rVV10 force constants by finite differences in VASP, 6 runs (143 to 147 atoms): 1,432 to 7,222 s each on 32 vCPUs (AMD EPYC, Intel Xeon).", "r²SCAN+rVV10 force constants by finite differences in VASP, 2 runs (4 atoms): 495 to 594 s each on 8 vCPUs (Intel Xeon).", "r²SCAN+rVV10 relaxation in VASP, by a preconditioned L-BFGS (143 atoms): 2,580 s on 32 vCPUs (AMD EPYC).", "r²SCAN+rVV10 relaxation of a molecule in VASP, by a preconditioned L-BFGS (4 atoms): 261 s on 8 vCPUs (AMD EPYC)."]}